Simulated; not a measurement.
{"formula": "Ca2AgFeO3Se", "space_group": "P4/nmm", "property": "magnetic ordering temperature, exchange couplings and magnons", "method": {"name": "r²SCAN fit to collinear orders' energies, with a classical Monte Carlo", "program": "The DFT code and UppASD 6.0.2", "known_error": "On insulators in our tests, it came within a quarter of the measured ordering temperature for 8 of 17, and was mostly too high."}, "notes": ["The couplings are from the energies of collinear orders, with the relaxed crystal held. 11 runs were made, in cells of up to 32 atoms. The k-meshes have 18 to 36 points.", "The Curie–Weiss temperature is much rougher than an ordering temperature, and can have the wrong sign where couplings compete.", "A coupling's neighbours are the number of such pairs that an atom of its first site has, on average.", "With the same couplings, quantum spins S would have mean-field and Curie–Weiss temperatures (S + 1)/S times as large as these classical ones.", "For Cr, Mn, Fe and Ni, r²SCAN's couplings are about 1.2 to 2.2 times too strong (judging by Alaei et al., arXiv:2504.15764). Classical spins order too low, which partly hides that in the temperature.", "The remaining notes are on the crystal's structure and ground state.", "r²SCAN can choose the wrong magnetic order, or give one to a crystal that really has none."], "caution": "Some of these results are doubtful; see the notes after them.", "values": {"neel_temperature_K": 445, "mean_field_temperature_K": 1030, "curie_weiss_temperature_K": -1030, "model_keeps_the_order": true, "magnon_bandwidth_meV": 113, "fastest_magnon_speed_km_per_s": 47, "mean_spins_with_what_they_induce_μB": {"Fe": 4.7}, "chief_couplings": [{"pair": "Fe–Fe", "distance_Å": 3.88, "neighbours": 4, "spins": "opposed", "J_meV": -66.4}, {"pair": "Fe–Fe", "distance_Å": 5.48, "neighbours": 4, "spins": "parallel", "J_meV": 0.39}, {"pair": "Fe–Fe", "distance_Å": 6.23, "neighbours": 4, "spins": "half opposed", "J_meV": -0.6}, {"pair": "Fe–Fe", "distance_Å": 10.77, "neighbours": 4, "spins": "half opposed", "J_meV": -0.28}]}, "structure": {"origin_choice": 2, "cell": {"a": 3.877, "c": 16.014}, "sites": [["Ag", "2a", 0.75, 0.25, 0], ["Ca", "2c", 0.25, 0.25, 0.2136], ["Ca", "2c", 0.25, 0.25, 0.4191], ["Fe", "2c", 0.25, 0.25, 0.6747], ["O", "2c", 0.25, 0.25, 0.5577], ["O", "4f", 0.75, 0.25, 0.3053], ["Se", "2c", 0.25, 0.25, 0.8755]], "relaxed_in": "r²SCAN", "starting_structure": "a calculated one from the Open Quantum Materials Database"}, "ground_state": {"method": "r²SCAN", "program": "dft", "energy_above_hull_meV_per_atom": 26, "magnetic_order": "antiferromagnetic"}, "notes_on_the_results": {"notes": ["They are fitted to E = −Σ J e·e over pairs of unit vectors, so a positive J favours parallel spins. There are 4 couplings, out to 10.8 Å, which take in those of longer bonds. The fit has no separate term for one bond within that reach, at 7.75 Å, so its coupling is either missing or taken in by others. The fit misses the energies by 0.04 meV per spin, where those energies span 270 meV per spin.", "All of one atom's couplings add up to: Fe +267 meV. In such a sum each counts as positive where it favours this order. In the model, parallel spins lie 267 meV per spin above this order, with the structure held.", "In the model this order is stable against every small turn, so no spiral, canting or other order lies lower.", "In one direction its order has next to no stiffness, since its layers or chains are hardly coupled or since couplings cancel, and a lone layer or chain of such spins never quite orders. So the Monte Carlo's figure is only an estimate: the temperature at which the order spreads across the finite sample that was simulated, or across one of its layers. Whether and where the real crystal orders would depend on its anisotropy and on quantum fluctuations, which are left out.", "The magnons are from linear spin-wave theory without anisotropy. The long waves' speed in the slowest direction couldn't be settled.", "The remaining notes are on the crystal's structure and ground state.", "Without a U, the gap in r²SCAN of a compound with moments on an open d shell can be several times too narrow."]}, "run_times": {"this_property": ["r²SCAN single point, 10 runs (spin-polarised): from 15 s (16 atoms, 36 k-points) to 79 s (32 atoms, 20 k-points) on 4 vCPUs, summing to 7.1 min.", "r²SCAN single point (32 atoms, 20 k-points, spin-polarised): 15 s on 16 vCPUs (AMD EPYC).", "UppASD, classical Heisenberg Monte Carlo temperature scan with the model's ground state and spin waves (4 spins and 32 couplings per cell, supercells of some thousands of spins): 28 s on 16 vCPUs (AMD EPYC).", "Together these used 40 vCPU-minutes."]}}